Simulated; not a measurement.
{"series": "Ions by the loss of Me from SiMeX2, in the gas", "what_changes": "the ligand X", "about": "These values are gathered from the members' own records, and the series may have further members that aren't given here. A pair of members is compared in the methods that have both. The methods disagree on it if two put it in opposite orders, each by more than any stated margin, and it's otherwise too close to tell if one is within that margin. Signs are counted likewise. A percentage is null where the mean size is within the margin. Agreement between methods doesn't show that they're right.", "quantities": [{"quantity": "the threshold at 0 K of dissociative attachment, with the electron on what is lost, in eV", "methods_and_checks": ["A threshold is the least energy that an electron has to bring for the parts at rest, with no barrier or resonance calculated, and a negative one means that the step gives out energy. Single points in PySCF, in a triple-zeta basis with diffuse functions (quadruple zeta for CCSD(T)), on ωB97X-D3(BJ) structures, with a shared spin–orbit shift and, unless the value is vertical, zero-point energy. A member may never have been made. Each ion has the lowest form that any start reached. Other isomers weren't searched for, and may lie lower. Thresholds of attachment aren't checked against measurements."], "members": [{"member": "e⁻ + SiH2Me → SiH2 + CH3⁻ (X = H)", "ωB97M-V": 2.61, "PBE0-D3(BJ)": 3.0, "r²SCAN-D4": 3.05, "B2GP-PLYP-D3(BJ)": 2.83, "CCSD(T)": 2.67}, {"member": "e⁻ + SiMeF2 → SiF2 + CH3⁻ (X = F)", "ωB97M-V": 1.58, "PBE0-D3(BJ)": 2.02, "r²SCAN-D4": 2.07, "B2GP-PLYP-D3(BJ)": 1.84, "CCSD(T)": 1.7}, {"member": "e⁻ + SiMeCl2 → SiCl2 + CH3⁻ (X = Cl)", "ωB97M-V": 1.85, "PBE0-D3(BJ)": 2.24, "r²SCAN-D4": 2.26, "B2GP-PLYP-D3(BJ)": 2.08, "CCSD(T)": 1.94}, {"member": "e⁻ + SiMeBr2 → SiBr2 + CH3⁻ (X = Br)", "ωB97M-V": 1.89, "PBE0-D3(BJ)": 2.25, "r²SCAN-D4": 2.25, "B2GP-PLYP-D3(BJ)": 2.09, "CCSD(T)": 1.96}, {"member": "e⁻ + SiMeI2 → SiI2 + CH3⁻ (X = I)", "ωB97M-V": 1.99, "PBE0-D3(BJ)": 2.31, "r²SCAN-D4": 2.29, "B2GP-PLYP-D3(BJ)": 2.16, "CCSD(T)": 2.03}, {"member": "e⁻ + SiMe(NH2)2 → Si(NH2)2 + CH3⁻ (X = NH2, amido)", "ωB97M-V": 1.47, "PBE0-D3(BJ)": 1.84, "r²SCAN-D4": 1.84, "B2GP-PLYP-D3(BJ)": 1.67, "CCSD(T)": 1.54}, {"member": "e⁻ + SiMe(NMe2)2 → Si(NMe2)2 + CH3⁻ (X = NMe2, dimethylamido)", "ωB97M-V": 1.59, "PBE0-D3(BJ)": 1.94, "r²SCAN-D4": 1.93, "B2GP-PLYP-D3(BJ)": 1.76, "CCSD(T)": 1.64}, {"member": "e⁻ + SiMe(OH)2 → Si(OH)2 + CH3⁻ (X = OH, hydroxo)", "ωB97M-V": 1.53, "PBE0-D3(BJ)": 1.93, "r²SCAN-D4": 1.96, "B2GP-PLYP-D3(BJ)": 1.75, "CCSD(T)": 1.62}, {"member": "e⁻ + SiMe(OMe)2 → Si(OMe)2 + CH3⁻ (X = OMe, methoxo)", "ωB97M-V": 1.5, "PBE0-D3(BJ)": 1.9, "r²SCAN-D4": 1.92, "B2GP-PLYP-D3(BJ)": 1.71, "CCSD(T)": 1.6}, {"member": "e⁻ + SiMe(OEt)2 → Si(OEt)2 + CH3⁻ (X = OEt, ethoxo)", "ωB97M-V": 1.52, "PBE0-D3(BJ)": 1.91, "r²SCAN-D4": 1.93, "B2GP-PLYP-D3(BJ)": 1.73, "CCSD(T)": 1.61}], "agreement": {"margin": 0.05, "all methods": {"on_each_member's_sign": {"agree": 10, "disagree": 0}, "on_each_pair's_order": {"agree": 32, "disagree": 0, "too_close_to_tell": 13}}, "PBE0-D3(BJ) against ωB97M-V": {"on_each_member's_sign": {"agree": 10, "disagree": 0}, "on_each_pair's_order": {"agree": 34, "disagree": 0, "too_close_to_tell": 11}, "mean_difference": 0.381, "mean_absolute_difference_as_percent_of_the_mean_size": 21.7, "mean_absolute_difference_in_changes_between_members_as_percent_of_their_mean_size": 10.2}, "r²SCAN-D4 against ωB97M-V": {"on_each_member's_sign": {"agree": 10, "disagree": 0}, "on_each_pair's_order": {"agree": 32, "disagree": 0, "too_close_to_tell": 13}, "mean_difference": 0.397, "mean_absolute_difference_as_percent_of_the_mean_size": 22.6, "mean_absolute_difference_in_changes_between_members_as_percent_of_their_mean_size": 17.6}, "B2GP-PLYP-D3(BJ) against ωB97M-V": {"on_each_member's_sign": {"agree": 10, "disagree": 0}, "on_each_pair's_order": {"agree": 34, "disagree": 0, "too_close_to_tell": 11}, "mean_difference": 0.209, "mean_absolute_difference_as_percent_of_the_mean_size": 11.9, "mean_absolute_difference_in_changes_between_members_as_percent_of_their_mean_size": 8.4}, "CCSD(T) against ωB97M-V": {"on_each_member's_sign": {"agree": 10, "disagree": 0}, "on_each_pair's_order": {"agree": 34, "disagree": 0, "too_close_to_tell": 11}, "mean_difference": 0.078, "mean_absolute_difference_as_percent_of_the_mean_size": 4.4, "mean_absolute_difference_in_changes_between_members_as_percent_of_their_mean_size": 7.9}}}, {"quantity": "the threshold at 0 K of dissociative ionisation, in eV", "methods_and_checks": ["A threshold is the least energy that an electron has to bring for the parts at rest, with no barrier or resonance calculated, and a negative one means that the step gives out energy. Single points in PySCF, in a triple-zeta basis with diffuse functions (quadruple zeta for CCSD(T)), on ωB97X-D3(BJ) structures, with a shared spin–orbit shift and, unless the value is vertical, zero-point energy. A member may never have been made. Each ion has the lowest form that any start reached. Other isomers weren't searched for, and may lie lower. The check that follows covers only the members that are marked as within it. On 16 measured thresholds of dissociative ionisation (of halomethanes, three hydrides and three carbonyls), ωB97M-V is off by a mean of 0.25 eV (2.1%), which passes the limit of 3% that was set beforehand, as do its trends."], "members": [{"member": "e⁻ + SiH2Me → SiH2⁺ + CH3 + 2 e⁻ (X = H)", "ωB97M-V": 11.71, "PBE0-D3(BJ)": 11.86, "r²SCAN-D4": 11.79, "B2GP-PLYP-D3(BJ)": 11.68, "CCSD(T)": 11.83}, {"member": "e⁻ + SiMeF2 → SiF2⁺ + CH3 + 2 e⁻ (X = F)", "ωB97M-V": 12.43, "PBE0-D3(BJ)": 12.56, "r²SCAN-D4": 12.38, "B2GP-PLYP-D3(BJ)": 12.43, "CCSD(T)": 12.52}, {"member": "e⁻ + SiMeCl2 → SiCl2⁺ + CH3 + 2 e⁻ (X = Cl)", "ωB97M-V": 11.53, "PBE0-D3(BJ)": 11.62, "r²SCAN-D4": 11.46, "B2GP-PLYP-D3(BJ)": 11.53, "CCSD(T)": 11.62}, {"member": "e⁻ + SiMeBr2 → SiBr2⁺ + CH3 + 2 e⁻ (X = Br)", "ωB97M-V": 11.22, "PBE0-D3(BJ)": 11.28, "r²SCAN-D4": 11.12, "B2GP-PLYP-D3(BJ)": 11.19, "CCSD(T)": 11.28}, {"member": "e⁻ + SiMeI2 → SiI2⁺ + CH3 + 2 e⁻ (X = I)", "ωB97M-V": 10.8, "PBE0-D3(BJ)": 10.8, "r²SCAN-D4": 10.63, "B2GP-PLYP-D3(BJ)": 10.7, "CCSD(T)": 10.76}, {"member": "e⁻ + SiMe(NH2)2 → Si(NH2)2⁺ + CH3 + 2 e⁻ (X = NH2, amido)", "ωB97M-V": 9.8, "PBE0-D3(BJ)": 9.85, "r²SCAN-D4": 9.68, "B2GP-PLYP-D3(BJ)": 9.75, "CCSD(T)": 9.87}, {"member": "e⁻ + SiMe(NMe2)2 → Si(NMe2)2⁺ + CH3 + 2 e⁻ (X = NMe2, dimethylamido)", "ωB97M-V": 9.2, "PBE0-D3(BJ)": 9.2, "r²SCAN-D4": 9.03, "B2GP-PLYP-D3(BJ)": 9.09, "CCSD(T)": 9.22}, {"member": "e⁻ + SiMe(OH)2 → Si(OH)2⁺ + CH3 + 2 e⁻ (X = OH, hydroxo)", "ωB97M-V": 10.7, "PBE0-D3(BJ)": 10.8, "r²SCAN-D4": 10.62, "B2GP-PLYP-D3(BJ)": 10.69, "CCSD(T)": 10.81}, {"member": "e⁻ + SiMe(OMe)2 → Si(OMe)2⁺ + CH3 + 2 e⁻ (X = OMe, methoxo)", "ωB97M-V": 10.15, "PBE0-D3(BJ)": 10.24, "r²SCAN-D4": 10.06, "B2GP-PLYP-D3(BJ)": 10.09, "CCSD(T)": 10.25}, {"member": "e⁻ + SiMe(OEt)2 → Si(OEt)2⁺ + CH3 + 2 e⁻ (X = OEt, ethoxo)", "ωB97M-V": 9.94, "PBE0-D3(BJ)": 9.99, "r²SCAN-D4": 9.81, "B2GP-PLYP-D3(BJ)": 9.9, "CCSD(T)": 10.06}], "agreement": {"margin": 0.05, "all methods": {"on_each_member's_sign": {"agree": 10, "disagree": 0}, "on_each_pair's_order": {"agree": 44, "disagree": 0, "too_close_to_tell": 1}}, "PBE0-D3(BJ) against ωB97M-V": {"on_each_member's_sign": {"agree": 10, "disagree": 0}, "on_each_pair's_order": {"agree": 44, "disagree": 0, "too_close_to_tell": 1}, "mean_difference": 0.072, "mean_absolute_difference_as_percent_of_the_mean_size": 0.7, "mean_absolute_difference_in_changes_between_members_as_percent_of_their_mean_size": 5.0}, "r²SCAN-D4 against ωB97M-V": {"on_each_member's_sign": {"agree": 10, "disagree": 0}, "on_each_pair's_order": {"agree": 44, "disagree": 0, "too_close_to_tell": 1}, "mean_difference": -0.09, "mean_absolute_difference_as_percent_of_the_mean_size": 1.0, "mean_absolute_difference_in_changes_between_members_as_percent_of_their_mean_size": 6.6}, "B2GP-PLYP-D3(BJ) against ωB97M-V": {"on_each_member's_sign": {"agree": 10, "disagree": 0}, "on_each_pair's_order": {"agree": 44, "disagree": 0, "too_close_to_tell": 1}, "mean_difference": -0.043, "mean_absolute_difference_as_percent_of_the_mean_size": 0.4, "mean_absolute_difference_in_changes_between_members_as_percent_of_their_mean_size": 3.7}, "CCSD(T) against ωB97M-V": {"on_each_member's_sign": {"agree": 10, "disagree": 0}, "on_each_pair's_order": {"agree": 44, "disagree": 0, "too_close_to_tell": 1}, "mean_difference": 0.074, "mean_absolute_difference_as_percent_of_the_mean_size": 0.8, "mean_absolute_difference_in_changes_between_members_as_percent_of_their_mean_size": 4.6}}}, {"quantity": "the threshold at 0 K of dissociative attachment, with the electron on what remains, in eV", "methods_and_checks": ["A threshold is the least energy that an electron has to bring for the parts at rest, with no barrier or resonance calculated, and a negative one means that the step gives out energy. Single points in PySCF, in a triple-zeta basis with diffuse functions (quadruple zeta for CCSD(T)), on ωB97X-D3(BJ) structures, with a shared spin–orbit shift and, unless the value is vertical, zero-point energy. A member may never have been made. Each ion has the lowest form that any start reached. Other isomers weren't searched for, and may lie lower. Thresholds of attachment aren't checked against measurements."], "members": [{"member": "e⁻ + SiH2Me → SiH2⁻ + CH3 (X = H)", "ωB97M-V": 1.69, "PBE0-D3(BJ)": 1.69, "r²SCAN-D4": 1.54, "B2GP-PLYP-D3(BJ)": 1.75, "CCSD(T)": 1.65}, {"member": "e⁻ + SiMeF2 → SiF2⁻ + CH3 (X = F)", "ωB97M-V": 1.44, "PBE0-D3(BJ)": 1.49, "r²SCAN-D4": 1.44, "B2GP-PLYP-D3(BJ)": 1.52, "CCSD(T)": 1.5}, {"member": "e⁻ + SiMeCl2 → SiCl2⁻ + CH3 (X = Cl)", "ωB97M-V": 0.83, "PBE0-D3(BJ)": 0.87, "r²SCAN-D4": 0.79, "B2GP-PLYP-D3(BJ)": 0.86, "CCSD(T)": 0.83}, {"member": "e⁻ + SiMeBr2 → SiBr2⁻ + CH3 (X = Br)", "ωB97M-V": 0.6, "PBE0-D3(BJ)": 0.63, "r²SCAN-D4": 0.54, "B2GP-PLYP-D3(BJ)": 0.62, "CCSD(T)": 0.57}, {"member": "e⁻ + SiMeI2 → SiI2⁻ + CH3 (X = I)", "ωB97M-V": 0.33, "PBE0-D3(BJ)": 0.37, "r²SCAN-D4": 0.26, "B2GP-PLYP-D3(BJ)": 0.37, "CCSD(T)": 0.3}, {"member": "e⁻ + SiMe(OEt)2 → Si(OEt)2⁻ + CH3 (X = OEt, ethoxo)", "ωB97M-V": 1.88, "PBE0-D3(BJ)": 1.92, "r²SCAN-D4": 1.82, "B2GP-PLYP-D3(BJ)": 1.95, "CCSD(T)": 1.89}], "agreement": {"margin": 0.05, "all methods": {"on_each_member's_sign": {"agree": 6, "disagree": 0}, "on_each_pair's_order": {"agree": 15, "disagree": 0}}, "PBE0-D3(BJ) against ωB97M-V": {"on_each_member's_sign": {"agree": 6, "disagree": 0}, "on_each_pair's_order": {"agree": 15, "disagree": 0}, "mean_difference": 0.0333, "mean_absolute_difference_as_percent_of_the_mean_size": 3.0, "mean_absolute_difference_in_changes_between_members_as_percent_of_their_mean_size": 2.4}, "r²SCAN-D4 against ωB97M-V": {"on_each_member's_sign": {"agree": 6, "disagree": 0}, "on_each_pair's_order": {"agree": 15, "disagree": 0}, "mean_difference": -0.0633, "mean_absolute_difference_as_percent_of_the_mean_size": 5.6, "mean_absolute_difference_in_changes_between_members_as_percent_of_their_mean_size": 7.2}, "B2GP-PLYP-D3(BJ) against ωB97M-V": {"on_each_member's_sign": {"agree": 6, "disagree": 0}, "on_each_pair's_order": {"agree": 15, "disagree": 0}, "mean_difference": 0.05, "mean_absolute_difference_as_percent_of_the_mean_size": 4.4, "mean_absolute_difference_in_changes_between_members_as_percent_of_their_mean_size": 3.8}, "CCSD(T) against ωB97M-V": {"on_each_member's_sign": {"agree": 6, "disagree": 0}, "on_each_pair's_order": {"agree": 15, "disagree": 0}, "mean_difference": -0.005, "mean_absolute_difference_as_percent_of_the_mean_size": 2.5, "mean_absolute_difference_in_changes_between_members_as_percent_of_their_mean_size": 5.6}}}]}